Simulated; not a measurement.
{"formula": "Cu2HgSiSe4", "space_group": "I-42m", "property": "band gap", "method": {"name": "HSE06, without phonons or spin–orbit coupling, but for the values that name the coupling", "program": "dft", "known_error": "In our tests on 80 compounds of Cu or Ag, HSE06 missed the measured gap by 0.35 eV on average, and was usually too narrow."}, "notes": ["The change that spin–orbit coupling makes to the gap is from HSE06 made self-consistent with it.", "The remaining notes are on the crystal's structure and ground state.", "The ground state's two gaps alone don't show whether spin–orbit coupling has inverted the bands."], "values": {"band_gap_eV": 0.93, "gap_type": "direct", "valence_top_at": "Γ", "conduction_bottom_at": "Γ", "least_direct_gap_eV": 0.93, "band_gap_with_spin_orbit_eV": 0.87, "least_direct_gap_with_spin_orbit_eV": 0.87}, "structure": {"cell": {"a": 5.754, "c": 10.881}, "sites": [["Cu", "4d", 0, 0.5, 0.25], ["Hg", "2a", 0, 0, 0], ["Si", "2b", 0, 0, 0.5], ["Se", "8i", 0.2211, 0.2211, 0.3674]], "relaxed_in": "r²SCAN", "starting_structure": "a calculated one from the Alexandria database"}, "ground_state": {"method": "r²SCAN", "program": "dft", "energy_above_hull_meV_per_atom": 0, "band_gap_eV": 0.23, "band_gap_with_spin_orbit_eV": 0.19, "magnetic_order": "none"}, "run_times": {"this_property": ["HSE06 single point with band energies, 2 runs (8 atoms, 75 k-points): 25 s (bands at 1 k-point) and 31 s (bands at 3 k-points) on 16 vCPUs (AMD EPYC).", "HSE06 single point (8 atoms, 75 k-points): 19 s on 16 vCPUs (AMD EPYC).", "HSE06+SOC single point (8 atoms, 75 k-points): 3.3 min on 16 vCPUs (AMD EPYC).", "HSE06+SOC single point with band energies (8 atoms, 75 k-points, bands at 3 k-points): 3.9 min on 32 vCPUs (AMD EPYC).", "Together these used 3.3 vCPU-hours."]}}